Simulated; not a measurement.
{"formula": "C12H12Cl2CoN2", "space_group": "P-1", "property": "relaxed structure and formation energy", "method": {"name": "r²SCAN+rVV10", "program": "dft", "known_error": "On molecular and organic crystals with hydrogen in our tests, none with a Hubbard U, it put 14 formation energies 0.1 eV per atom below their measured enthalpies, and made volumes 5% too small, on average. Its competing phases and elements may have used one too. Put on one zero, their energies agreed within 0.13 meV per atom in nine of ten, but about one magnetic run in fifty ended in another state."}, "notes": ["The hull is built from a list of measured and predicted phases of these elements, in the same method. Most of those were relaxed by a learned potential and then loosely by DFT, which in a few left the potential's cell as it was.", "In our tests the cohesive energies of 22 transition metals missed by 0.4 eV per atom on average, and a compound carries its elements' errors in proportion.", "The formation energy leaves out zero-point energy, which matters with so much hydrogen.", "An organic compound can lie far above the hull and still keep, since its bonds change only over high barriers.", "The groups are judged by their atoms' distances, and leave out bonds to metals.", "A label such as N1 counts that element's sites, in the structure's order.", "The formation energy is relative to N₂ molecules, H₂ molecules, ferromagnetic fcc Co (lower in r²SCAN+rVV10 than its usual form), graphite and Cl₂ molecules.", "Our list of phases has no other structure of this formula, so none was compared.", "Without a U, the gap in r²SCAN+rVV10 of a compound with moments on an open d shell can be several times too narrow.", "r²SCAN+rVV10 can choose the wrong magnetic order, or give one to a crystal that really has none."], "caution": "Some of these results are doubtful; see the notes after them.", "structure": {"cell": {"a": 5.283, "b": 8.732, "c": 13.589, "alpha": 86.93, "beta": 82.76, "gamma": 86.62}, "sites": [["N", "2i", 0.1401, 0.1797, 0.334], ["N", "2i", 0.2311, 0.8844, 0.1849], ["H", "2i", 0.0225, 0.9602, 0.8768], ["H", "2i", 0.0172, 0.7151, 0.7853], ["H", "2i", 0.0476, 0.7676, 0.4248], ["H", "2i", 0.1646, 0.5575, 0.9065], ["H", "2i", 0.2258, 0.1553, 0.9612], ["H", "2i", 0.2686, 0.0853, 0.4627], ["H", "2i", 0.2659, 0.4171, 0.9929], ["H", "2i", 0.2853, 0.5032, 0.1595], ["H", "2i", 0.3106, 0.5045, 0.423], ["H", "2i", 0.342, 0.5579, 0.6844], ["H", "2i", 0.467, 0.7142, 0.2406], ["H", "2i", 0.4672, 0.3565, 0.5701], ["Co", "2i", 0.3897, 0.0511, 0.2465], ["C", "2i", 0.012, 0.6567, 0.0923], ["C", "2i", 0.0291, 0.7221, 0.705], ["C", "2i", 0.0411, 0.9198, 0.1296], ["C", "2i", 0.0479, 0.7511, 0.5045], ["C", "2i", 0.0724, 0.1898, 0.9173], ["C", "2i", 0.0992, 0.4652, 0.9596], ["C", "2i", 0.1294, 0.1656, 0.4335], ["C", "2i", 0.2095, 0.6207, 0.1504], ["C", "2i", 0.2115, 0.6345, 0.6474], ["C", "2i", 0.2243, 0.6478, 0.5442], ["C", "2i", 0.3129, 0.7364, 0.1952], ["C", "2i", 0.4158, 0.5594, 0.475], ["Cl", "2i", 0.3476, 0.069, 0.6556], ["Cl", "2i", 0.4771, 0.7901, 0.8813]], "relaxed_in": "r²SCAN+rVV10", "before_relaxation": {"source": "a measured one from the Crystallography Open Database", "space_group": "P-1", "cell": {"a": 5.398, "b": 8.806, "c": 14.018, "alpha": 87.99, "beta": 84.17, "gamma": 84.47}, "sites": [["N", "2i", 0.1308, 0.1763, 0.3353], ["N", "2i", 0.2275, 0.8806, 0.1836], ["H", "2i", 0.0149, 0.9849, 0.88], ["H", "2i", 0.0389, 0.7142, 0.7684], ["H", "2i", 0.0473, 0.7646, 0.4435], ["H", "2i", 0.128, 0.5523, 0.9136], ["H", "2i", 0.1947, 0.1638, 0.9562], ["H", "2i", 0.2372, 0.0942, 0.4578], ["H", "2i", 0.2453, 0.427, 0.9824], ["H", "2i", 0.2711, 0.5176, 0.1585], ["H", "2i", 0.3254, 0.5097, 0.432], ["H", "2i", 0.3348, 0.5696, 0.673], ["H", "2i", 0.4343, 0.7062, 0.2344], ["H", "2i", 0.4836, 0.3697, 0.5598], ["Co", "2i", 0.3849, 0.0466, 0.2475], ["C", "2i", 0.0184, 0.6528, 0.0933], ["C", "2i", 0.0404, 0.7244, 0.7021], ["C", "2i", 0.0435, 0.9131, 0.1281], ["C", "2i", 0.0499, 0.752, 0.5096], ["C", "2i", 0.0664, 0.1934, 0.9181], ["C", "2i", 0.0902, 0.4693, 0.9584], ["C", "2i", 0.1216, 0.1636, 0.4308], ["C", "2i", 0.2079, 0.6187, 0.15], ["C", "2i", 0.2185, 0.6371, 0.6448], ["C", "2i", 0.2255, 0.6493, 0.5455], ["C", "2i", 0.3076, 0.7329, 0.195], ["C", "2i", 0.4148, 0.5594, 0.4768], ["Cl", "2i", 0.351, 0.0782, 0.6569], ["Cl", "2i", 0.492, 0.7936, 0.8729]]}}, "values": {"formation_energy_eV_per_atom": -0.155, "energy_above_hull_meV_per_atom": 182, "cohesive_energy_eV_per_atom": 4.9, "band_gap_eV": 2.02, "gap_is_direct": false, "least_direct_gap_eV": 2.04, "density_g_per_cm3": 1.68, "volume_Å3_per_atom": 10.69, "magnetic_order": "antiferromagnetic", "kind_of_order_is_decided_in_this_method": false, "net_moment_μB_per_formula_unit": 0.0, "covalent_groups_of_non_metals_per_formula_unit": {"C12H12N2": 1}, "dimensions_of_bonding": 1, "is_polar": false, "nearest_neighbours_Å": {"H–C": 1.08, "N–C": 1.34, "C–C": 1.38, "N–Co": 1.99, "Co–Cl": 2.22}, "neighbours": {"N1 and N2": "2 C at 1.34 to 1.35 Å (118° apart) and 1 Co at 1.99 to 2.00 Å", "H1, H2, H3, H4, H5, H6, H7, H8, H9, H10, H11 and H12": "1 C at 1.08 to 1.10 Å", "Co": "2 N at 1.99 and 2.00 Å (114° apart) and 2 Cl at 2.22 and 2.23 Å [CoN₂Cl₂ tetrahedron, angles 104 to 123°]", "C1 and C10": "3 C at 1.39 to 1.50 Å", "C2, C3, C7 and C11": "1 H at 1.08 Å, 1 N at 1.34 to 1.35 Å and 1 C at 1.38 Å (N–C–C 122 to 123°)", "C4, C5, C8 and C9": "1 H at 1.08 to 1.09 Å and 2 C at 1.38 to 1.40 Å (C–C–C 120°)", "C6 and C12": "2 H at 1.09 to 1.10 Å (106 to 107° apart) and 2 C at 1.49 to 1.54 Å (C–C–C 111 to 115°)", "Cl1 and Cl2": "1 Co at 2.22 to 2.23 Å"}, "lowest_mixture_of_other_formulas": [{"formula": "NH4Cl", "space_group": "P-43m", "share_of_atoms": 0.414, "formation_energy_eV_per_atom": -0.706, "structure_is_from": "the Materials Project"}, {"formula": "C", "share_of_atoms": 0.379}, {"formula": "CH4", "space_group": "I-43m", "share_of_atoms": 0.172, "formation_energy_eV_per_atom": -0.258, "structure_is_from": "the Materials Project"}, {"formula": "Co", "share_of_atoms": 0.035}], "energy_above_that_mixture_meV_per_atom": 182}, "measured": ["Measured at 298 K: a = 5.398 Å, b = 8.806 Å, c = 14.018 Å, α = 87.99°, β = 84.17° and γ = 84.47° (Wang, Acta Crystallographica E, 2008; COD 2217977). The relaxed volume is 6.0% smaller. In the measured cell, the relaxed fractional coordinates put every atom but H within 0.14 Å of its measured place, and every H within 0.27 Å. A measured place of H is often rough, above all where it was found with X-rays, which hardly see H and put it too near the atom that it is bonded to."], "notes_on_the_results": {"notes": ["DFT reaches this structure both by itself and after a learned potential has taken the relaxation's first steps. No distortion of lower symmetry was looked for, except any that an order of spins or orbitals brings, so the crystal may be unstable against one.", "The lowest orders that were compared lie within 1 meV per magnetic atom of each other, so in this method the crystal would order only below about 10 K, if at all, unless other pairs of spins couple more strongly.", "Its volume ends 6% smaller than in the measured structure from which it began. The calculation leaves out thermal and zero-point expansion.", "The strongest bonds, judged by their lengths, form chains, and the shortest contact between those is H–H at 2.27 Å. Between atoms other than H it is C–Cl at 3.35 Å.", "The magnetic order is undecided, since the lowest states are too close to rank with confidence.", "The band gap is indirect, from the zone-boundary point k = (0.5, 0.5, 0) to the zone-boundary point k = (0, 0.5, 0.5). The least direct gap lies at the zone-boundary point k = (0, 0.5, 0.5). Here k is in the reciprocal axes of the conventional cell."]}, "run_times": {"relaxation_and_ground_state": ["The learned potential PET-OMat, first guess at the structure, which DFT may not use (58 atoms): 18 s on 4 vCPUs (Intel Xeon).", "r²SCAN+rVV10 single point, 23 runs: from 6 s (58 atoms, 12 k-points, light settings) to 20 s (116 atoms, 8 k-points, spin-polarised, light settings) on 16 vCPUs (AMD EPYC), summing to 5.6 min.", "r²SCAN+rVV10 relaxation, 5 runs (58 atoms, spin-polarised): from 13 s (16 k-points, 2 steps) to 86 s (72 k-points, 2 steps) on 16 vCPUs (AMD EPYC), summing to 4.2 min.", "r²SCAN+rVV10 single point with band energies, 2 runs (58 atoms, 72 k-points, spin-polarised): 2.1 min (bands at 72 k-points) and 2.2 min (bands at 45 k-points) on 16 vCPUs (AMD EPYC).", "Together these used 3.8 vCPU-hours."]}}